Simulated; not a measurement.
{"formula": "Cu12GeSi3", "space_group": "P4/mmm", "property": "plasma frequency and Fermi velocity", "method": {"name": "r²SCAN", "program": "The DFT code and BoltzTraP2 26.3.1", "known_error": "In our tests on 28 metals, its plasma frequencies missed the measured ones by 13% in the median and were mostly too high, most of all in the magnets Fe and FeSn, at 1.7 and 2.6 times the measured."}, "notes": ["BoltzTraP2 interpolated the bands from 4826 irreducible k-points. The sums over the Fermi surface are at 300 K, without spin–orbit coupling. The plasma frequency is Drude's, unscreened. All electrons are taken to have one mean free path λ, which isn't calculated. Correlations that make electrons heavier are left out."], "structure": {"cell": {"a": 3.615, "c": 14.474}, "sites": [["Cu", "1a", 0, 0, 0], ["Cu", "1b", 0, 0, 0.5], ["Cu", "2g", 0, 0, 0.2535], ["Cu", "4i", 0, 0.5, 0.1306], ["Cu", "4i", 0, 0.5, 0.3766], ["Ge", "1c", 0.5, 0.5, 0], ["Si", "1d", 0.5, 0.5, 0.5], ["Si", "2h", 0.5, 0.5, 0.2528]], "relaxed_in": "r²SCAN", "starting_structure": "a calculated one from the Alexandria database"}, "values": {"plasma_frequency_eV": 7.66, "rms_fermi_velocity_1e5_m_per_s": 9.76, "resistivity_times_mean_free_path_1e-16_ohm_m2": 8.51, "lowest_plasma_frequency_eV": 7.61, "highest_plasma_frequency_eV": 7.68, "resistivity_times_mean_free_path_along_best_axis_1e-16_ohm_m2": 8.32, "resistivity_times_mean_free_path_along_worst_axis_1e-16_ohm_m2": 8.9}, "ground_state": {"method": "r²SCAN", "program": "dft", "energy_above_hull_meV_per_atom": 54, "magnetic_order": "none"}, "notes_on_the_results": {"notes": ["The plasma frequency is 7.68 eV in the ab plane and 7.61 along c, with a root mean square of 7.66. On their own k-mesh, these sums have 0.28 states per eV and atom at the Fermi level.", "The resistivity times λ is 8.32 × 10⁻¹⁶ Ω m² in the ab plane and 8.90 along c, with a harmonic mean of 8.51."]}, "run_times": {"this_property": ["r²SCAN single point with band energies, 21 runs (16 atoms, 256 k-points): from 11 s (bands at 56 k-points) to 68 s (bands at 603 k-points) on 16 vCPUs (Intel Xeon), summing to 13 min.", "BoltzTraP2, band interpolation and Boltzmann transport, 5 runs (16 atoms): from 12 s (8 bands, 56 irreducible k-points) to 30 s (9 bands, 1,755 irreducible k-points) on 4 vCPUs (AMD EPYC), summing to 88 s.", "BoltzTraP2, band interpolation and Boltzmann transport (16 atoms, 9 bands, 4,826 irreducible k-points): 2.3 min on 32 vCPUs (AMD EPYC).", "Together these used 4.7 vCPU-hours."]}}